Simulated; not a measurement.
{"formula": "SmCu4Ag", "space_group": "F-43m", "property": "surface energy and work function", "of": {"face": "(1 1 1)", "terminations": ["3 Cu, with Ag at 1.54 Å beneath it as cut", "Sm, with Cu at 0.53 Å beneath it as cut"]}, "method": {"name": "r²SCAN on a slab", "program": "our DFT code", "known_error": "In our r²SCAN tests, work functions were 0.2 eV too low on average and up to 0.7 (37 faces of 16 crystals), and five elements' mean surface energies within 21% of measurement; compounds' are untested."}, "notes": ["The surface stress is rough: in our test on one face of a metal, it went from 0.8 to 1.9 N/m with the mesh and the thickness.", "The cut breaks 27.2 Sm–Cu (2.96 Å), 13.6 Cu–Ag (2.96 Å), 13.6 Cu–Cu (2.55 Å) and 4.5 Sm–Ag (3.09 Å) bonds per nm², for the two new faces together.", "The slab's two sides differ, so its energy and stress are their means, and any pair of numbers is in the order of the terminations.", "The slab is bare and stoichiometric. A learned potential (PET-OMat) chose its cut and starting positions, from which r²SCAN relaxed it, with its middle held. A reconstruction may have been missed, and no other thickness was tried.", "The remaining notes are on the crystal's structure and ground state.", "Sm is calculated as trivalent, with its 4f electrons held in the core, so their moment and levels are left out. Its PAW file is pslibrary's, regenerated with an added f projector that was set by agreement with VASP."], "structure": {"cell": {"a": 7.137}, "sites": [["Sm", "4a", 0, 0, 0], ["Cu", "16e", 0.6234, 0.6234, 0.6234], ["Ag", "4c", 0.25, 0.25, 0.25]], "relaxed_in": "r²SCAN", "starting_structure": "a calculated one from the Materials Project", "slab": {"atoms": 24, "thickness_A": 16.5, "surface_cell": {"a": 5.05, "b": 5.05, "gamma": 120.0}}}, "values": {"mean_surface_energy_J_per_m2": 1.43, "work_function_eV": [4.22, 2.85], "mean_tensile_surface_stress_averaged_over_directions_N_per_m": 1.6, "outer_atoms_move_out_from_slab_middle_A": [{"Cu": -0.1}, {"Sm": -0.01}]}, "ground_state": {"method": "r²SCAN", "program": "our DFT code", "energy_above_hull_meV_per_atom": 0, "magnetic_order_without_4f_moments": "none"}, "notes_on_the_results": {"notes": ["Another cut of this face gives 1.47 J/m², as the mean of its two sides."]}, "run_times": {"this_property": ["The learned potential PET-OMat, first guess at the structure, which DFT may not use (6 atoms): 10 s on 4 vCPUs (AMD EPYC).", "The learned potential PET-OMat, screening and relaxations of candidate slabs, 3 runs (at most 112 atoms): from 57 s (1 face) to 2.6 min (7 faces) on 16 vCPUs (AMD EPYC), summing to 4.5 min.", "Our DFT code, r²SCAN relaxation in a fixed cell, 3 runs (cell with vacuum, 4 steps): from 23 s (24 atoms, 64 k-points) to 62 s (30 atoms, 48 k-points) on 16 vCPUs (AMD EPYC), summing to 2.0 min.", "Our DFT code, r²SCAN relaxation in a fixed cell (48 atoms, 32 k-points, cell with vacuum, 4 steps): 6 s on one H100 GPU.", "Our DFT code, r²SCAN single point, 5 runs: from 53 s (6 atoms, 1,936 k-points) to 3.4 min (48 atoms, 66 k-points, cell with vacuum) on 4 vCPUs, summing to 10 min.", "Our DFT code, r²SCAN single point, 2 runs: 58 s (12 atoms, 1,254 k-points) and 97 s (30 atoms, 88 k-points, cell with vacuum) on 16 vCPUs (AMD EPYC).", "Our DFT code, r²SCAN relaxation in a fixed cell, 4 runs (cell with vacuum, 4 steps): from 41 s (48 atoms, 36 k-points) to 2.5 min (60 atoms, 24 k-points) on 16 vCPUs (AMD EPYC), summing to 5.0 min.", "Our DFT code, r²SCAN single point, 6 runs: from 41 s (12 atoms, 1,216 k-points) to 3.2 min (60 atoms, 48 k-points, cell with vacuum) on 16 vCPUs (AMD EPYC), summing to 8.3 min.", "Our DFT code, r²SCAN single point (6 atoms, 2,299 k-points): 92 s on 4 vCPUs (AMD EPYC).", "Together these used 6.8 vCPU-hours and 6 s of an H100.", "These runs were for 8 cuts of its faces together."]}}